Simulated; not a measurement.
{"fragment": "NH2NH", "formula": "H3N2", "covered_by": "CH2CHCH2*, 3 in the cell, or 3.0 a nm²", "face": "Rh(111)", "about": "Part of a network of reactions for the thermal atomic layer deposition of Rh on itself. The slab was cut from the crystal at rev-vdW-DF2's lattice (a = 3.811 Å), and is 6.6 Å thick, with its lowest 50% of atoms held. In rev-vdW-DF2's tests of this slab with Cl, CO and an adatom, a finer k-mesh than the energies' moved an energy of adsorption by up to 0.01 eV (0.6%), a wider cell (where the site was the same) by 0.04 eV (2.1%), and more held layers by 0.06 eV (3.0%), where the percentages are of those energies' mean size. The clean slab has no moment in rev-vdW-DF2, but r²SCAN+rVV10 has a magnetic state that is 3 meV an atom lower, which isn't used.", "method": "Plane-wave PAW DFT in our DFT code. rev-vdW-DF2 made the structures and vibrations, from starts that learned potentials proposed, and r²SCAN+rVV10, optB88-vdW and RPBE are single points on those structures. optB88-vdW is close kin to rev-vdW-DF2, so their agreement shows little. RPBE has no dispersion, so it binds large fragments too weakly, to the slab and to each other. A star marks what is adsorbed. Energies are electronic, with no zero-point energy unless they say so. PET-MAD ran with D3 dispersion. The slab is Rh64, with its lowest 32 atoms held, in a cell of 1.01 nm² by 22.5 Å, with a dipole correction. Its k-mesh is 2×2 shifted for structures and 3×3 shifted for energies, which are extrapolated from a Gaussian smearing of 0.2 eV. Each energy had a search for lower electronic states. rev-vdW-DF2's also tested for a magnet, and the other methods have spin only where it found one. In a bond or a structure the slab's atoms are marked (s) and the layer's (l), and z is from the slab's highest atom under the layer alone. Atoms count as bonded within 1.22 times the sum of their covalent radii plus 0.1 Å, and hollows of different stacking aren't told apart. Wavenumbers are with the slab held still, so by the reduced mass the stretch of a bond to one of its atoms is too low, by up to about half where that atom is much the lighter. The layer is held still too, so the stretch of a heavy atom's bond to one of its light atoms can be several times too low. The layer's copies are spectators, and whatever the equation names is added to them. Every structure has that same count, which stay whole on the slab but are arranged anew, and its energy is taken against the layer alone, as its own search arranged it, which needn't be the lowest way. What is added can squeeze the spectators into the rest of a small cell, which can cost more than on a wide face at this coverage. Only a metal atom that is added, bare or in a complex, may bond to spectators, and not if one of its ligands is their like. Any other bond to one counts as another species, and so as another step. Whether such a layer would form, or last at a process's temperature, isn't tested here.", "the_layer_alone_in_rev-vdW-DF2": {"copies_by_their_bonds": {"C to 1 Rh (×3)": 3}}, "known_errors": ["Against 9 binding energies of H, O and small molecules on Ru, Rh and Ir, derived from measurements, the mean absolute error was 0.33 eV (29% of the mean size) in rev-vdW-DF2, 0.49 (43%) in r²SCAN+rVV10, 0.33 (29%) in optB88-vdW and 0.29 (25%) in RPBE. In rev-vdW-DF2, all of them were too strong. RPBE's error is mostly that of NH₃ and two alkanes, which it binds too weakly or not at all. In rev-vdW-DF2, 7 differences between them of over 0.2 eV (0.61 on average) were 25% off, and 100% had the right sign. So rev-vdW-DF2 missed our pass mark (0.2 eV and 25%, with differences under 50% off and 85% right in sign). Trends between faces are barely tested. No measured case had a halogen, a precursor or a large ligand, or was on Mo or a compound.", "That check is of clean faces. Among spectators only two values were checked, water's binding among O on Ru and CO's barrier to burning among O on Rh (with 0.44 of a layer, against the measured 0.5), and the mean absolute error was 0.18 eV (20% of the mean size) in rev-vdW-DF2, 0.33 (37%) in r²SCAN+rVV10, 0.18 (21%) in optB88-vdW and 0.27 (30%) in RPBE. These are too few for a pass.", "A lower arrangement may exist. A fragment that is no step's reactant has seldom had such a start.", "Of 161 random states and tops on covered faces, a search twice as long from another seed found one lower by over 0.1 eV for 29 (18%), by 1.12 eV at most, and only a higher one for 25. It found one for 1 of the 2 that had none.", "In 14 random cases with no spin in the narrower cells, VASP's r²SCAN+rVV10 gave the saddles' heights over their two ends within 0.008 eV of this program's on average (1.0% of their mean size), and 0.04 eV at worst."], "search": "The learned potential PET-MAD relaxed 72 starts, and then 32 changes to the lowest. Some were set aside, as it bonded to a spectator (2 starts). Another learned potential relaxed the lowest again. DFT relaxed 5 of the proposed structures.", "reaction": "2 NH3(g) → NH2NH* + 1.5 H2(g)", "its_energy_eV": {"covered": {"rev-vdW-DF2": 0.92, "r²SCAN+rVV10": 0.87, "optB88-vdW": 0.94, "RPBE": 2.26, "range": "1.39 eV, 111% of their mean size (0.07 eV without RPBE)", "signs": "agree"}, "clean": {"rev-vdW-DF2": 0.45, "r²SCAN+rVV10": 0.42, "optB88-vdW": 0.47, "RPBE": 1.5}}, "rise_from_the_clean_face_eV": {"rev-vdW-DF2": 0.47, "r²SCAN+rVV10": 0.45, "optB88-vdW": 0.47, "RPBE": 0.76, "range": "0.31 eV, 58% of their mean size (0.02 eV without RPBE)", "signs": "agree"}, "in_rev-vdW-DF2": {"bonded": "N to 2 Rh; N to 1 Rh", "bonded_on_the_clean_face": "N to 2 Rh; N to 1 Rh", "bonds_to_the_slab_Å": {"N1–Rh(s)": [2.08, 2.09], "N3–Rh(s)": [2.14]}, "own_bonds_Å": {"N1–H2": 1.03, "N1–N3": 1.45, "N3–H4": 1.03, "N3–H5": 1.03}, "bader_charge_e": -0.2, "bader_charges_e": {"N1": -0.64, "H2": 0.35, "N3": -0.65, "H4": 0.37, "H5": 0.37}, "work_function_eV": {"the_layer_alone": 4.13, "with_it": 3.62}, "wavenumbers_cm-1": "188 224 344 365 459 596 657 878 1010 1184 1268 1535 3245 3274 3346", "to_the_nearest_spectators_Å": ["H2–H(l) 2.31", "H2–H(l) 2.46", "H5–H(l) 2.71"], "structure_Å": "N1 0.00 0.00 1.44; H2 -0.55 -0.31 2.26; N3 1.22 0.68 1.84; H4 1.85 0.04 2.34; H5 1.02 1.53 2.38; Rh(s) 0.42 -1.29 -0.14; Rh(s) -0.89 1.01 -0.14; Rh(s) 1.84 1.05 -0.17; H(l) -0.38 -2.60 2.47; H(l) -2.53 1.13 2.49; H(l) -1.16 3.14 2.32"}, "run_times": ["a search for a fragment's layers with the learned potential PET-MAD (136 atoms): 3,012 s on 16 vCPUs (AMD EPYC).", "anneals by molecular dynamics, and relaxations with a learned potential, and not DFT (88 atoms): 107 s on one shared H100.", "relaxations with a learned potential, and not DFT, 2 runs (88 to 93 atoms): 1 to 2 s each on one shared H100.", "rev-vdW-DF2 relaxation of a slab in our DFT code, 10 runs (88 to 93 atoms): 82 to 300 s each on 16 vCPUs (AMD EPYC, Intel Xeon).", "rev-vdW-DF2 single point on a slab in our DFT code, with a search for lower electronic states, 4 runs (88 to 93 atoms): 24 to 322 s each on 16 vCPUs (AMD EPYC).", "a search for a fragment's poses with the learned potential PET-MAD (69 atoms): 74 s on 16 vCPUs (AMD EPYC).", "a search for a fragment's poses among spectators with the learned potential PET-MAD (93 atoms): 406 s on 16 vCPUs (Intel Xeon).", "r²SCAN+rVV10 single point on a slab in our DFT code, with a search for lower electronic states, 2 runs (88 to 93 atoms): 127 to 445 s each on 16 vCPUs (AMD EPYC, Intel Xeon).", "optB88-vdW single point on a slab in our DFT code, with a search for lower electronic states, 2 runs (88 to 93 atoms): 74 to 158 s each on 16 vCPUs (AMD EPYC, Intel Xeon).", "RPBE single point on a slab in our DFT code, with a search for lower electronic states, 2 runs (88 to 93 atoms): 41 to 44 s each on 16 vCPUs (AMD EPYC).", "rev-vdW-DF2 force constants of an adsorbate by finite differences in our DFT code (93 atoms): 1,709 s on 16 vCPUs (Intel Xeon)."]}